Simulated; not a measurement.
{"formula": "Sr3V2O8", "space_group": "R-3m", "property": "surface energy and band edges", "of": {"face": "(0 0 0 1)", "termination": "Sr, with 3 O at 0.60 Å beneath it as cut"}, "method": {"name": "r²SCAN on a slab, with HSE06 for the band edges that are marked so", "program": "dft", "known_error": "In our tests on ten faces, ionisation energies were on average 0.4 eV off in HSE06 and 0.8 in r²SCAN, and up to 1.1 and 1.7 too low (MgO), and seven faces' affinities 0.3 and 0.4 eV off on average, and up to 0.9 and 1.2; the surface energy is untested."}, "notes": ["The cut breaks 22.0 Sr–O (2.60 Å) bonds per nm², for the two new faces together.", "The slab is bare and stoichiometric. A learned potential (PET-OMat) chose its cut and starting positions, from which r²SCAN relaxed it, with its middle held. A reconstruction may have been missed.", "The remaining notes are on the crystal's structure and ground state.", "In our tests on thirteen oxides of pentavalent V, the gap in r²SCAN was from 13% narrower than the measured one to 30% wider, and more often wider."], "caution": "Some of these results are doubtful; see the notes after them.", "structure": {"cell": {"a": 5.609, "c": 20.119}, "sites": [["Sr", "3a", 0, 0, 0], ["Sr", "6c", 0, 0, 0.202], ["V", "6c", 0, 0, 0.4061], ["O", "6c", 0, 0, 0.322], ["O", "18h", 0.1659, 0.8341, 0.5652]], "relaxed_in": "r²SCAN", "starting_structure": "a measured one from the Crystallography Open Database", "slab": {"atoms": 39, "thickness_A": 20.1, "surface_cell": {"a": 5.61, "b": 5.61, "gamma": 120.0}}}, "values": {"surface_energy_J_per_m2": 0.8, "ionisation_energy_eV": 4.69, "electron_affinity_eV": 0.59, "ionisation_energy_hse06_eV": 5.37, "electron_affinity_hse06_eV": 0.08, "tensile_surface_stress_averaged_over_directions_N_per_m": 1.0, "outer_atoms_move_out_from_slab_middle_A": {"Sr": -0.17}}, "ground_state": {"method": "r²SCAN", "program": "dft", "energy_above_hull_meV_per_atom": 0, "magnetic_order": "none"}, "notes_on_the_results": {"notes": ["The surface stress isn't converged with thickness: a thinner slab gives 1.3 N/m."]}, "run_times": {"this_property": ["The learned potential PET-OMat, first guess at the structure, which DFT may not use (13 atoms): 15 s on 4 vCPUs (AMD EPYC).", "The learned potential PET-OMat, screening and relaxations of candidate slabs, 3 runs (at most 128 atoms): from 2.6 min (1 face) to 6.4 min (14 faces) on 16 vCPUs, summing to 12 min.", "r²SCAN relaxation in a fixed cell, 5 runs (cell with vacuum): from 20 s (39 atoms, 9 k-points, 5 steps) to 11 min (130 atoms, 6 k-points, 8 steps) on 16 vCPUs (AMD EPYC), summing to 28 min.", "r²SCAN relaxation in a fixed cell (26 atoms, 9 k-points, cell with vacuum, 5 steps): 39 s on 4 vCPUs (AMD EPYC).", "r²SCAN single point, 5 runs (cell with vacuum): from 22 s (52 atoms, 8 k-points) to 4.2 min (130 atoms, 6 k-points) on 16 vCPUs (AMD EPYC), summing to 6.8 min.", "r²SCAN single point, 6 runs: from 3 s (13 atoms, 4×4×4 k-mesh) to 18 s (39 atoms, 16 k-points, cell with vacuum) on 4 vCPUs (AMD EPYC), summing to 58 s.", "r²SCAN single point with band energies, 3 runs (cell with vacuum): from 13 s (39 atoms, 16 k-points, bands at 12 k-points) to 5.8 min (130 atoms, 6 k-points, bands at 17 k-points) on 16 vCPUs, summing to 9.1 min.", "r²SCAN single point with band energies, 2 runs (13 atoms, bands at 1 k-point): 3 s (36 k-points) and 4 s (49 k-points) on 4 vCPUs (AMD EPYC).", "HSE06 single point with band energies (13 atoms, 36 k-points, bands at 3 k-points): 16 s on 16 vCPUs (AMD EPYC).", "HSE06 single point, 2 runs (9 k-points, cell with vacuum): 77 s (26 atoms) and 39 min (52 atoms) on 16 vCPUs (AMD EPYC).", "Together these used 26 vCPU-hours.", "These runs were for 3 cuts of its faces together."]}}